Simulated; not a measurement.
{"formula": "Tl2CdMnCl6", "space_group": "R-3", "property": "refractive index and optical absorption", "method": {"name": "r²SCAN+U+rVV10 by independent particles, moved to HSE06's gap, without excitons, local fields, phonons or spin–orbit coupling", "program": "dft", "known_error": "We have no test on magnets, and in our tests on 54 other crystals with direct gaps over 1.2 eV, it missed the refractive index measured below the gap by 3% on average."}, "notes": ["In a magnet one shift for all transitions is crude, and those within an ion's own shell, which colour many such crystals, are missing. If p, d or f levels of Tl form a band edge, spin–orbit coupling mixes them, which can brighten a weak or forbidden transition, though not one that parity forbids, and can shrink the spread between polarisations.", "The onsets share the error of HSE06's gap. In our tests on 44 magnetic insulators of 3d metals, HSE06 missed the measured gap, mostly an edge of absorption, by 0.7 eV on average, and was usually too wide.", "The remaining notes are on the crystal's structure and ground state.", "In our tests on five chlorides and bromides, the gap in r²SCAN with a U was up to 1.5 eV too narrow.", "r²SCAN+U+rVV10 can choose the wrong magnetic order, or give one to a crystal that really has none."], "caution": "Some of these results are doubtful; see the notes after them.", "values": {"refractive_index_at_long_wavelengths": 1.97, "electronic_permittivity": 3.87, "refractive_index_at_589_nm": 2.02, "refractive_index_at_589_nm_by_polarisation": {"across c": 2.03, "along c": 2.0}, "birefringence_at_long_wavelengths": 0.024, "birefringence_at_589_nm": 0.026, "abbe_number": 27, "onset_of_direct_absorption_at_1_per_μm_eV": 4.67, "onset_above_band_gap_eV": 0.89, "onset_of_direct_absorption_at_10_per_μm_eV": 5.14, "direct_absorption_at_589_nm_per_μm": 0, "efficiency_of_an_ideal_solar_cell_0.5_μm_thick_by_direct_absorption_percent": 0.0}, "structure": {"cell": {"a": 7.205, "c": 17.186}, "sites": [["Tl", "6c", 0, 0, 0.2513], ["Cd", "3a", 0, 0, 0], ["Mn", "3b", 0, 0, 0.5], ["Cl", "18f", 0.0072, 0.4468, 0.2491]], "relaxed_in": "r²SCAN+U+rVV10 (U = 1.7 eV on Mn)", "starting_structure": "a calculated one from the Alexandria database"}, "ground_state": {"method": "r²SCAN+U+rVV10", "program": "dft", "energy_above_hull_meV_per_atom": 25, "magnetic_order": "antiferromagnetic"}, "notes_on_the_results": {"notes": ["Every transition is moved up by 0.72 eV, which makes the least direct gap 3.77 eV, as in HSE06. That is also its band gap.", "The transition across r²SCAN+U+rVV10's least direct gap is forbidden or nearly so: its Kane energy 2|p|²/m is under 0.01 eV. The first transition at that point whose mean Kane energy is 1 eV or more lies 1.47 eV higher.", "Direct absorption that is under 1 per μm, but can still matter in a thick piece, begins at the least direct gap of 3.77 eV.", "Some polarisation reaches 1 per μm at 4.59 eV, and at 4.71 eV all of them do, a spread of 0.11 eV. By axis, it is first reached at 4.67 eV across c and 4.66 eV along c.", "Up to 11 eV, the mean ε₂, smoothed by 0.1 eV, has a peak of 7.0 at 7.0 eV.", "The order of its spins splits polarisations that the given structure makes alike, so the spread of the onsets is unsure, and the birefringence may owe something to that order."]}, "run_times": {"this_property": ["HSE06 single point with band energies (20 atoms, 12 k-points, bands at 4 k-points, spin-polarised): 41 s on 16 vCPUs (Intel Xeon).", "r²SCAN+U+rVV10 single point with independent-particle optics (20 atoms, 108 k-points, 206 bands, k·p interpolation between the k-points, spin-polarised): 3.1 min on 16 vCPUs (Intel Xeon).", "r²SCAN+U+rVV10 single point with independent-particle optics (20 atoms, 108 k-points, 1 k-point for the optics, 51 empty bands, spin-polarised): 1.9 min on 16 vCPUs (Intel Xeon).", "Together these used 92 vCPU-minutes."]}}